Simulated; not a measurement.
{"material": "amorphous Si₉₁B₉ oxide", "family": "silicate glasses and oxynitrides", "design": {"base": "Si", "second": "B", "second_percent": 9, "third": null, "third_percent": 0, "fourth": null, "fourth_percent": 0, "nitrogen": 0}, "nominal_atomic_percent": {"B": 3.05, "O": 66.16, "Si": 30.8}, "method": "One cell of this glass, which learned potentials quenched from the melt and DFT then relaxed. One cell's values scatter about the glass's. Springs kept the hot anions from pairing. So fast a quench leaves more disorder than a real glass has, and the composition may really crystallise or unmix. VASP then calculated the cells in r²SCAN+rVV10 at one k-point, without spin. A cell counts as relaxed if no force is over 0.15 eV/Å. A learned potential proposes how the ions follow a strain or a field, and directions in which it slides are pinned. That can leave one cell's modulus a fifth too high. The moduli are Voigt's averages, an upper bound. Neighbours are counted within 1.32 times the cation's usual distance to its three nearest anions, and their means are over the cations. The mean bond length averages each kind of bond's median. The formation energy is from the elements' crystals and molecules, whose runs had their own cutoff and k-meshes, with no correction. The electrons' responses are plain r²SCAN's. The spectrum is of independent electrons on a finer mesh, with the empty bands raised by HSE06's shift. Tauc's line is fitted where α is 30,000 to 200,000 per cm, and no gap is given where it ends well below the cells' lowest transitions. The index is at 633 nm, from ε∞ in a finite field, with that spectrum's dispersion.", "check_against_measurements": {"summary": "Against measurements on dense films and bulk glasses of oxides and oxynitrides, this method's mean error, and its root-mean-square error in a change, were: density 1% low and 5% (45 cases); Young's modulus 18% low and 21% (29 cases); index 1% high and 3% (34 cases); dielectric constant κ 3% low and 37% (76 cases); Tauc gap 13% low and 23% (31 cases, and 1 with no value). Over amorphous materials of all sorts, they were 1% high and 2% for 50 bond lengths, and 1% high and 13% for 53 coordination numbers. No formation energy or thermal conductivity was compared.", "properties": {"density": {"bar": "met", "least_change_taken_as_resolved": "12%"}, "Young's modulus": {"bar": "missed, with an error in a change of 21% (23% among films), against a bar of 11% and 64% for predicting no change", "least_change_taken_as_resolved": "26%"}, "refractive index": {"bar": "missed, with an error in a change of 4.1% among films, against a bar of 3.5% and 19% for predicting no change", "least_change_taken_as_resolved": "7%"}, "dielectric constant κ": {"bar": "missed, with an error in a change of 37% (45% among films), against a bar of 15% and 90% for predicting no change", "least_change_taken_as_resolved": "57%"}, "Tauc gap": {"bar": "missed, with an error in a change of 23%, against a bar of 9% and 39% for predicting no change", "least_change_taken_as_resolved": "26%"}, "mean bond length": {"bar": "missed, with an error in a change of 2.7% among films, against a bar of 2% and 22% for predicting no change", "least_change_taken_as_resolved": "4%"}, "mean coordination number": {"bar": "missed, with an error in a change of 13% (15% among films), against a bar of 10% and 69% for predicting no change", "least_change_taken_as_resolved": "17%"}}}, "atoms_in_the_cell": {"B": 4, "O": 66, "Si": 30}, "density_g_per_cm3": 2.2, "youngs_modulus_gpa": 64.247, "mean_coordination": 3.882, "mean_bond_length_angstrom": 1.598, "formation_energy_ev_per_atom": -2.907, "static_dielectric_constant": 3.7, "refractive_index": 1.464, "tauc_gap_ev": 8.341, "bulk_modulus_gpa": 40.13, "shear_modulus_gpa": 26.05, "electronic_dielectric_constant": 2.121, "hse06_gap_between_levels_at_gamma_ev": 7.347, "failures": [], "structure_from_the_learned_potential": {"cubic_cell_side_angstrom": 11.353, "positions_angstrom": {"B": [[3.876, 2.528, 5.423], [2.911, 5.744, 1.295], [7.931, 6.605, 6.523], [5.44, 8.121, 9.777]], "O": [[1.967, 9.039, 0.089], [7.9, 1.853, 10.105], [10.179, 0.653, 10.648], [3.989, 10.123, 1.237], [2.902, 4.641, 2.122], [1.521, 2.95, 9.199], [0.415, 8.89, 2.363], [6.177, 4.891, 8.918], [4.548, 0.096, 7.651], [6.348, 11.169, 9.419], [8.41, 6.03, 9.569], [0.552, 9.573, 4.913], [9.614, 9.096, 3.928], [9.718, 9.872, 9.089], [2.013, 0.275, 0.331], [3.637, 4.527, 9.546], [2.796, 2.769, 0.109], [7.144, 9.351, 4.538], [5.635, 5.662, 2.663], [6.269, 8.661, 10.729], [3.493, 3.491, 4.547], [5.299, 4.637, 0.148], [8.517, 0.469, 7.903], [8.886, 9.588, 6.51], [10.825, 9.736, 0.138], [7.106, 8.988, 1.873], [8.188, 5.285, 6.948], [10.771, 2.536, 4.04], [1.106, 8.788, 7.362], [0.206, 5.05, 10.068], [1.119, 1.958, 2.092], [1.347, 6.106, 6.663], [3.979, 1.212, 5.042], [2.303, 5.717, 0.09], [3.062, 10.58, 3.705], [7.103, 7.157, 7.506], [7.065, 6.33, 0.544], [4.169, 2.774, 6.731], [10.184, 2.963, 9.588], [8.426, 7.23, 5.436], [8.254, 10.398, 11.294], [10.63, 6.748, 7.547], [3.503, 6.091, 4.166], [9.45, 5.339, 0.461], [0.212, 7.207, 0.261], [2.267, 10.848, 6.311], [10.996, 10.96, 7.045], [1.47, 7.107, 9.239], [1.163, 4.566, 3.946], [3.998, 2.013, 9.239], [9.993, 4.54, 2.768], [3.556, 6.895, 1.681], [9.481, 2.719, 0.786], [3.705, 1.23, 2.091], [8.777, 7.974, 11.344], [7.5, 4.079, 1.758], [5.113, 8.168, 3.43], [11.206, 4.089, 7.566], [5.602, 10.799, 3.085], [10.949, 11.318, 3.148], [6.346, 1.979, 7.961], [1.45, 1.155, 4.576], [4.906, 6.87, 9.928], [3.726, 10.571, 10.02], [10.467, 5.012, 5.294], [5.081, 8.908, 8.708]], "Si": [[0.362, 1.378, 3.418], [9.414, 2.06, 10.655], [6.252, 9.314, 3.205], [8.488, 6.41, 11.127], [4.108, 11.064, 2.545], [0.518, 8.717, 0.749], [4.748, 1.721, 7.836], [2.977, 3.078, 9.883], [4.475, 6.754, 3.03], [1.07, 6.292, 10.587], [7.534, 8.998, 0.319], [2.407, 1.616, 1.157], [7.301, 1.015, 8.849], [2.758, 4.687, 3.757], [7.416, 5.746, 8.343], [0.854, 10.063, 6.424], [10.947, 4.154, 4.009], [2.708, 0.22, 4.935], [9.517, 10.569, 7.632], [2.929, 10.325, 0.028], [9.731, 10.464, 10.612], [9.113, 4.134, 1.483], [0.126, 3.758, 9.114], [0.859, 7.263, 7.748], [8.546, 8.832, 5.123], [6.336, 5.121, 1.317], [4.928, 10.514, 8.935], [11.166, 5.425, 6.682], [5.002, 5.255, 10.001], [11.055, 9.733, 3.554]]}}, "structure_relaxed_by_dft": {"cubic_cell_side_angstrom": 11.359, "positions_angstrom": {"B": [[3.872, 2.537, 5.431], [2.915, 5.743, 1.294], [7.94, 6.613, 6.532], [5.434, 8.125, 9.786]], "O": [[1.965, 9.044, 0.085], [7.907, 1.852, 10.115], [10.183, 0.643, 10.652], [3.994, 10.137, 1.233], [2.918, 4.639, 2.126], [1.521, 2.938, 9.203], [0.424, 8.895, 2.368], [6.19, 4.894, 8.943], [4.545, 0.101, 7.657], [6.356, 11.171, 9.415], [8.439, 6.038, 9.565], [0.549, 9.593, 4.922], [9.621, 9.103, 3.929], [9.725, 9.867, 9.091], [2.023, 0.276, 0.324], [3.633, 4.529, 9.548], [2.788, 2.779, 0.112], [7.147, 9.356, 4.54], [5.641, 5.696, 2.651], [6.263, 8.661, 10.741], [3.482, 3.498, 4.559], [5.278, 4.641, 0.157], [8.529, 0.468, 7.915], [8.904, 9.601, 6.507], [10.829, 9.729, 0.141], [7.103, 8.994, 1.874], [8.198, 5.285, 6.96], [10.779, 2.541, 4.045], [1.092, 8.796, 7.369], [0.213, 5.046, 10.067], [1.112, 1.959, 2.085], [1.355, 6.109, 6.67], [3.978, 1.218, 5.042], [2.305, 5.71, 0.088], [3.061, 10.586, 3.7], [7.109, 7.164, 7.525], [7.066, 6.316, 0.509], [4.164, 2.771, 6.747], [10.193, 2.955, 9.599], [8.44, 7.242, 5.448], [8.258, 10.397, 11.295], [10.639, 6.749, 7.559], [3.503, 6.101, 4.164], [9.459, 5.333, 0.454], [0.217, 7.201, 0.27], [2.276, 10.859, 6.316], [11.01, 10.98, 7.057], [1.468, 7.111, 9.248], [1.162, 4.572, 3.938], [4.006, 2.013, 9.26], [10.0, 4.545, 2.767], [3.547, 6.904, 1.68], [9.489, 2.716, 0.791], [3.701, 1.236, 2.092], [8.778, 7.974, 11.359], [7.502, 4.088, 1.755], [5.101, 8.194, 3.427], [11.215, 4.089, 7.57], [5.606, 10.818, 3.085], [10.954, 11.325, 3.143], [6.35, 1.983, 7.971], [1.45, 1.147, 4.57], [4.897, 6.873, 9.939], [3.735, 10.564, 10.023], [10.479, 5.022, 5.298], [5.091, 8.911, 8.707]], "Si": [[0.358, 1.382, 3.417], [9.422, 2.053, 10.667], [6.253, 9.33, 3.208], [8.502, 6.409, 11.126], [4.112, 11.076, 2.543], [0.522, 8.716, 0.753], [4.75, 1.725, 7.851], [2.976, 3.079, 9.891], [4.471, 6.776, 3.03], [1.073, 6.289, 10.595], [7.53, 8.999, 0.319], [2.404, 1.619, 1.157], [7.309, 1.017, 8.855], [2.759, 4.692, 3.76], [7.425, 5.749, 8.355], [0.86, 10.079, 6.433], [10.953, 4.162, 4.01], [2.713, 0.221, 4.935], [9.53, 10.576, 7.636], [2.932, 10.327, 0.023], [9.738, 10.457, 10.616], [9.117, 4.134, 1.484], [0.126, 3.75, 9.118], [0.863, 7.268, 7.755], [8.552, 8.841, 5.124], [6.334, 5.126, 1.312], [4.934, 10.516, 8.933], [11.177, 5.428, 6.689], [4.997, 5.259, 10.009], [11.063, 9.74, 3.556]]}}, "run_times": ["melt and quench on the learned potential PET-MAD-S 1.6 (with VASP's single points, to correct its pressure), 6 runs (98 to 103 atoms): 5,061 to 5,842 s each on 4 vCPUs (AMD EPYC).", "r²SCAN+rVV10 relaxation in VASP, 6 runs (98 to 103 atoms): 313 to 524 s each on 16 vCPUs (AMD EPYC).", "r²SCAN response to a field in VASP, 4 runs (98 to 103 atoms): 1,167 to 2,490 s each on 16 vCPUs (AMD EPYC).", "r²SCAN response to a field in VASP (again, by damped steps, as the Born charges had missed their sum rule), 3 runs (98 to 103 atoms): 1,709 to 2,209 s each on 16 vCPUs (AMD EPYC).", "r²SCAN+rVV10 force constants in VASP, 4 runs (98 to 103 atoms): 345 to 675 s each on 16 vCPUs (AMD EPYC, Intel Xeon).", "r²SCAN+rVV10 elastic constants in VASP, 6 runs (98 to 103 atoms): 654 to 1,177 s each on 16 vCPUs (AMD EPYC).", "HSE06 levels in VASP, 4 runs (98 to 103 atoms): 109 to 163 s each on 16 vCPUs (AMD EPYC, Intel Xeon).", "r²SCAN optical spectrum in VASP, 4 runs (98 to 103 atoms): 344 to 660 s each on 16 vCPUs (AMD EPYC, Intel Xeon)."]}